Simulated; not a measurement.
{"formula": "Cu2ZnSiSe2S2", "space_group": "Fmm2", "property": "infrared spectrum", "method": {"name": "r²SCAN, from the harmonic vibrations at Γ and the Born charges", "program": "dft", "known_error": "In our tests of r²SCAN on 200 measured infrared and Raman lines of 41 crystals, half of the frequencies were within 1.6% and nine in ten within 7%, soft ones worst, but no intensity was compared with a measurement."}, "notes": ["By symmetry, the optical modes are 3A2, seen in Raman spectra alone; and 6A1 + 6B1 + 6B2, seen in both Raman and infrared spectra.", "Only a few kinds of bond are examined in naming a mode's motion, so it may also stretch others.", "The lines are at their harmonic, transverse frequencies. Stability away from Γ wasn't calculated. Intensities are areas, averaged over directions and for a mole of the formula as it's written. A relative one has the largest as 100, and is null where symmetry forbids the line. Brackets give the direction of the field that is absorbed. Only the main shares of the kinetic energy are given.", "The remaining notes are on the crystal's structure and ground state.", "r²SCAN puts Cu's and Ag's filled d levels too high, so such a compound's gap is typically 0.6 to 1.1 eV too narrow, and can close."], "caution": "Some of these results are doubtful; see the notes after them.", "values": {"infrared_active_lines": 18, "strongest_line_cm-1": 454, "its_intensity_km_per_mol": 545, "total_intensity_km_per_mol": 1946, "highest_polar_longitudinal_frequency_cm-1": 483, "lines": [{"frequency_cm-1": 72, "symmetry": "B2 (∥ b)", "relative_intensity": 1, "raman_active": true, "kinetic_energy": "Cu 46%, Zn 24%, Se 23%"}, {"frequency_cm-1": 74, "symmetry": "B1 (∥ a)", "relative_intensity": 0, "raman_active": true, "kinetic_energy": "Zn 47%, Cu 26%"}, {"frequency_cm-1": 82, "symmetry": "A2", "relative_intensity": null, "raman_active": true, "kinetic_energy": "Cu 80%, Se 16%"}, {"frequency_cm-1": 105, "symmetry": "B2 (∥ b)", "relative_intensity": 0, "raman_active": true, "kinetic_energy": "Cu 69%, Se 23%"}, {"frequency_cm-1": 110, "symmetry": "A1 (∥ c)", "relative_intensity": 0, "raman_active": true, "kinetic_energy": "Zn 58%, Se 22%"}, {"frequency_cm-1": 118, "symmetry": "B1 (∥ a)", "relative_intensity": 0, "raman_active": true, "kinetic_energy": "Cu 82%"}, {"frequency_cm-1": 166, "symmetry": "A1 (∥ c)", "relative_intensity": 6, "raman_active": true, "kinetic_energy": "Cu 64%, Se 28%"}, {"frequency_cm-1": 169, "symmetry": "B2 (∥ b)", "relative_intensity": 9, "raman_active": true, "kinetic_energy": "Se 40%, Cu 32%, Zn 23%"}, {"frequency_cm-1": 174, "symmetry": "B1 (∥ a)", "relative_intensity": 19, "raman_active": true, "kinetic_energy": "Cu 45%, Se 34%"}, {"frequency_cm-1": 197, "symmetry": "A2", "relative_intensity": null, "raman_active": true, "kinetic_energy": "Se 82%"}, {"frequency_cm-1": 208, "symmetry": "B2 (∥ b)", "relative_intensity": 20, "raman_active": true, "kinetic_energy": "Se 58%, Zn 37%"}, {"frequency_cm-1": 213, "symmetry": "B1 (∥ a)", "relative_intensity": 4, "raman_active": true, "kinetic_energy": "S 33%, Se 21%, Si 18%"}, {"frequency_cm-1": 213, "symmetry": "A1 (∥ c)", "relative_intensity": 2, "raman_active": true, "kinetic_energy": "Se 77%, Zn 19%"}, {"frequency_cm-1": 278, "symmetry": "B1 (∥ a)", "relative_intensity": 25, "raman_active": true, "kinetic_energy": "S 83%"}, {"frequency_cm-1": 281, "symmetry": "A1 (∥ c)", "relative_intensity": 3, "raman_active": true, "kinetic_energy": "S 64%, Se 28%"}, {"frequency_cm-1": 281, "symmetry": "B2 (∥ b)", "relative_intensity": 7, "raman_active": true, "kinetic_energy": "S 76%, Cu 19%", "motion": "stretches Cu–S"}, {"frequency_cm-1": 313, "symmetry": "A1 (∥ c)", "relative_intensity": 9, "raman_active": true, "kinetic_energy": "S 79%"}, {"frequency_cm-1": 316, "symmetry": "A2", "relative_intensity": null, "raman_active": true, "kinetic_energy": "S 92%", "motion": "stretches Cu–S"}, {"frequency_cm-1": 395, "symmetry": "B2 (∥ b)", "relative_intensity": 68, "raman_active": true, "kinetic_energy": "Si 84%"}, {"frequency_cm-1": 454, "symmetry": "B1 (∥ a)", "relative_intensity": 100, "raman_active": true, "kinetic_energy": "Si 60%, S 40%", "motion": "stretches Si–S"}, {"frequency_cm-1": 458, "symmetry": "A1 (∥ c)", "relative_intensity": 83, "raman_active": true, "kinetic_energy": "Si 65%, S 31%", "motion": "stretches Si–S"}]}, "structure": {"cell": {"a": 7.535, "b": 7.652, "c": 10.792}, "sites": [["Cu", "8b", 0.25, 0.25, 0], ["Zn", "4a", 0, 0, 0.2303], ["Si", "4a", 0, 0, 0.7315], ["Se", "8c", 0, 0.2376, 0.8604], ["S", "8d", 0.232, 0, 0.6124]], "relaxed_in": "r²SCAN", "starting_structure": "a calculated one from the Open Quantum Materials Database"}, "ground_state": {"method": "r²SCAN", "program": "dft", "energy_above_hull_meV_per_atom": 14, "magnetic_order": "none"}, "notes_on_the_results": {"notes": ["The second strongest line, at 458 cm⁻¹, is 83% as strong as the strongest, so a small error could make them change places.", "The Born charges, as means over directions and each element's atoms, are 0.73 for Cu, 2.18 for Zn, 2.85 for Si, −1.50 for Se and −1.74 for S. A line's dipole needn't follow from the mean Born charges, since their principal values run from 1.62 to 2.48 for Zn, from −2.29 to −0.89 for Se and from −2.67 to −1.03 for S."]}, "run_times": {"this_property": ["r²SCAN DFPT Γ-point phonons, permittivity and Born charges with their ground state (8 atoms, 128 k-points, 432-point k-mesh for the density and further k-points of its own for the field's response): 73 s on 16 vCPUs (AMD EPYC)."]}}